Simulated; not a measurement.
{"formula": "MnPd8Bi2", "space_group": "Immm", "property": "relaxed structure and formation energy", "method": {"name": "r²SCAN", "program": "dft", "known_error": "On magnetic metals in our tests, it missed measured formation enthalpies by 0.08 eV per atom and volumes by 2% on average. Its competing phases and elements may have used any of our builds. Put on one zero, their energies agreed within 0.13 meV per atom in nine of ten, but about one magnetic run in fifty ended in another state."}, "notes": ["A learned potential took the relaxation's first steps, and DFT finished it. No distortion of lower symmetry was looked for, except any that an order of spins or orbitals brings, so the crystal may be unstable against one.", "The values with spin–orbit coupling rest on a further run, with no atom moved and the spins started along c. All the others leave it out. In our tests on four compounds of Pb, formation energies lay 0.12 eV per atom below measured enthalpies on average without the coupling, and 0.03 below with it.", "The hull is built from a list of measured and predicted phases of these elements, in the same method. Most of those were relaxed by a learned potential and then loosely by DFT, which in a few left the potential's cell as it was.", "In our tests the cohesive energies of 22 transition metals missed by 0.4 eV per atom on average, and a compound carries its elements' errors in proportion.", "Without spin–orbit coupling, which lowers free atoms of Tl, Pb, Bi and Po, the cohesive energy is too high.", "The states at the Fermi level are averaged over about 0.1 eV.", "A label such as Pd1 counts that element's sites, in the structure's order.", "The formation energy is relative to antiferromagnetic δ-Mn (lower in r²SCAN than its usual form), fcc Pd (ferromagnetic in r²SCAN, unlike the real metal; the moments lower that metal by about 10 meV per Pd atom) and rhombohedral Bi.", "Our list of phases has no other structure of this formula, so none was compared.", "r²SCAN can give a metal moments that are too large, or that the real one lacks, and can choose the wrong order."], "structure": {"cell": {"a": 4.005, "b": 7.852, "c": 12.096}, "sites": [["Mn", "2a", 0, 0, 0], ["Pd", "4h", 0, 0.2547, 0.5], ["Pd", "4j", 0.5, 0, 0.1607], ["Pd", "8l", 0, 0.2495, 0.1624], ["Bi", "4i", 0, 0, 0.34]], "relaxed_in": "r²SCAN", "before_relaxation": {"source": "a calculated one from the Alexandria database", "space_group": "Immm", "cell": {"a": 4.036, "b": 7.966, "c": 12.125}, "sites": [["Mn", "2a", 0, 0, 0], ["Pd", "4h", 0, 0.2576, 0.5], ["Pd", "4j", 0.5, 0, 0.1617], ["Pd", "8l", 0, 0.2488, 0.1623], ["Bi", "4i", 0, 0, 0.3413]]}}, "values": {"formation_energy_eV_per_atom": -0.287, "energy_above_hull_meV_per_atom": 15, "cohesive_energy_eV_per_atom": 3.98, "band_gap_eV": 0.0, "states_at_fermi_level_per_eV_per_atom": 0.33, "unenhanced_sommerfeld_coefficient_mJ_per_K2_per_mol_of_atoms": 0.78, "density_g_per_cm3": 11.56, "volume_Å3_per_atom": 17.29, "magnetic_order": "antiferromagnetic", "kind_of_order_is_decided_in_this_method": true, "net_moment_μB_per_formula_unit": 0.0, "formation_energy_with_spin_orbit_eV_per_atom": -0.25, "band_gap_with_spin_orbit_eV": 0.0, "states_at_fermi_level_with_spin_orbit_per_eV_per_atom": 0.34, "dimensions_of_bonding": 3, "is_polar": false, "nearest_neighbours_Å": {"Pd–Pd": 2.74, "Mn–Pd": 2.77, "Pd–Bi": 2.78}, "neighbours": {"Mn": "12 Pd (4 at 2.77, 4 at 2.78 and 4 at 2.79 Å) [cuboctahedron]", "Pd1": "6 Pd (2 at 2.74 and 4 at 2.81 Å), 2 Mn at 2.78 Å and 2 Bi at 2.78 Å", "Pd2": "8 Pd (2 at 2.74, 4 at 2.80 and 2 at 2.91 Å), 2 Mn at 2.79 Å and 2 Bi at 2.95 Å [cuboctahedron]", "Pd3": "1 Mn at 2.77 Å, 7 Pd (2 at 2.80, 2 at 2.81 and 3 at 2.91 Å) and 3 Bi (2 at 2.81 and 1 at 2.91 Å)", "Bi": "10 Pd at 2.78 to 2.95 Å"}, "shortest_distances_of_other_pairs_Å": {"Bi–Bi": 3.87}, "lowest_mixture_of_other_formulas": [{"formula": "MnPd9Bi2", "space_group": "P4/mmm", "share_of_atoms": 0.545, "formation_energy_eV_per_atom": -0.29, "structure_is_from": "Alexandria"}, {"formula": "Pd5Bi2", "space_group": "C2/m", "share_of_atoms": 0.318, "formation_energy_eV_per_atom": -0.256, "structure_is_from": "the Materials Project"}, {"formula": "MnPd2", "space_group": "Pnma", "share_of_atoms": 0.136, "formation_energy_eV_per_atom": -0.454, "structure_is_from": "the Materials Project"}], "energy_above_that_mixture_meV_per_atom": 15}, "run_times": {"relaxation_and_ground_state": ["The learned potential PET-OMat, first guess at the structure, which DFT may not use (11 atoms): 9 s on 4 vCPUs (AMD EPYC).", "r²SCAN single point, 3 runs (11 atoms, spin-polarised): from 16 s (48 k-points) to 30 s (192 k-points, light settings) on 4 vCPUs (AMD EPYC), summing to 74 s.", "r²SCAN single point, 6 runs (spin-polarised): from 11 s (11 atoms, 320 k-points, light settings) to 35 s (22 atoms, 240 k-points) on 16 vCPUs (AMD EPYC), summing to 2.4 min.", "r²SCAN relaxation (11 atoms, 225 k-points, spin-polarised, 5 steps): 23 s on 16 vCPUs (AMD EPYC).", "r²SCAN single point with band energies (22 atoms, 240 k-points, bands at 126 k-points, spin-polarised): 69 s on 16 vCPUs (AMD EPYC).", "r²SCAN single point with density of states (22 atoms, 48 k-points, 384-point k-mesh for the density of states, spin-polarised): 39 s on 16 vCPUs (AMD EPYC).", "r²SCAN+SOC single point with density of states (22 atoms, 48 k-points, 384-point k-mesh for the density of states): 2.0 min on 16 vCPUs (AMD EPYC).", "Together these used 1.9 vCPU-hours."]}}